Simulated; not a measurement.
{"formula": "KI", "space_group": "Fm-3m", "property": "the elastic constants, and the bulk, shear and Young's moduli", "method": {"name": "small strains, starting from the crystal as relaxed in optB86b-vdW", "program": "VASP 6.6.1", "run_in": "optB86b-vdW", "as_run": ["VASP strained the relaxed crystal, in optB86b-vdW."], "in_general": "The cell is strained slightly along each independent direction, its atoms are relaxed, and the elastic constants are read from the stresses, in the ground state's own method and magnetic order. The moduli are Hill's means for a dense polycrystal at 0 K. They say how a perfect crystal gives at first, and nothing of when it yields or breaks. Our DFT code, VASP or ABINIT gives the forces and stresses, and our own scripts fit the constants to them. Outside our DFT code they also relax the atoms, and they correct VASP's stress for its cutoff."}, "notes": ["VASP strained the relaxed crystal, in optB86b-vdW."], "caution": "Some of these results are doubtful; see the notes after them.", "values": {"bulk_modulus_in_GPa": 13, "shear_modulus_in_GPa": 7, "Young's_modulus_in_GPa": 17}, "structure": {"cell": {"a": 7.014}, "sites": [["K", "4a", 0, 0, 0], ["I", "4b", 0.5, 0.5, 0.5]], "relaxed_in": "optB86b-vdW", "starting_structure": "a measured one from the Crystallography Open Database"}, "notes_on_the_results": {"notes": ["Elastic constants in GPa (atoms relaxed under strains of about 1%): C₁₁ = 34.2, C₁₂ = 2.7, C₄₄ = 3.6.", "A polycrystal, by Hill's mean: bulk modulus 13.2 GPa, shear modulus 6.8 GPa, Young's modulus 17.4 GPa, Poisson's ratio 0.28. The crystal is so anisotropic that the mean is only a rough guide, since Reuss's and Voigt's bounds put the shear modulus between 5.2 and 8.4 GPa."]}, "run_times": {"this_calculation": ["The learned potential PET-OMat, finite-difference Hessian to precondition DFT's relaxation, 2 runs (2 atoms): 1 s each on 4 vCPUs (AMD EPYC).", "VASP, optB86b-vdW relaxation in a fixed cell for the elastic constants, 2 runs (2 atoms, 6×6×6 k-mesh, 1 step): 48 to 51 s each on 16 vCPUs (AMD EPYC).", "Together these used 27 vCPU-minutes."]}}